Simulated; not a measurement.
{"property": "XPS core-level shifts at a defect", "host": "α-Al₂O₃", "formula": "Al2O3", "space_group": "R-3c", "defect": "an interstitial H next to an interstitial O", "symbol": "H_i–O_i(+1)", "charge": 1, "series": ["Core-level shifts of the host's atoms around an interstitial guest next to an interstitial O in α-Al₂O₃"], "method": "Every value is calculated by DFT, and not measured, in the plane-wave PAW program VASP 6.6.1. The cell has 190 sites, on a lattice from r²SCAN in our DFT code, with one mean-value k-point, a cutoff of 410 eV and the PAW files Al_GW, H and O. The start is the lowest state of this charge in an earlier search of many sites, shapes and spins, in r²SCAN and HSE06. Its relaxation is in the meta-GGA r²SCAN, as a closed shell. That state's bonds, charges and core levels are used to choose at most three atoms, within 5.5 Å of the defect. On that structure, r²SCAN, the screened hybrid HSE06 and the GGA PBEsol give each one's binding energy as the difference of two total energies (ΔSCF), without and with a whole core hole. Its electron leaves the cell, the valence electrons relax, and the atoms and the other core electrons are held. The hole has no spin, and there is no spin–orbit coupling. Such an energy holds a constant of the PAW file, so only its shift is given, from a reference in the same supercell. Our own code aligns each cell with the perfect one by its far atoms' core levels, and takes out the potential of a charged defect's images, as Kumagai and Oba's point charges (Phys. Rev. B 89, 195205) in the crystal's calculated static permittivity. Bader charges are from critic2, with the smooth valence density summed in the whole density's basins, so they can differ from all-electron ones. The warm-ups start from neutral atoms' density, which in a charged cell draws a harmless warning from VASP's mixer (BRMIX).", "definitions": "A positive shift is to a higher binding energy. It's that between two peaks of one sample, with one Fermi level, in the limit of few defects. A defect that moves the Fermi level also moves all the peaks together, which isn't counted. A charged defect's own potential is counted, with no screening by free carriers or by a nearby defect of the other sign. The initial-state part is from the Kohn–Sham core level in the ground state, and the screening part is the rest, which is negative where the electrons screen the hole better than at the reference. The final state is the one that an SCF with a closed shell reached, and there are no satellites, widths or intensities. Few atoms lie beside a dilute defect, so a shift doesn't show that its peak could be seen. A small v is a vacancy.", "lab_check": "This method missed its lab check, whose mark was a mean miss of 25%. On 36 shifts of a host's atom with one or two known bonds changed, r²SCAN's mean miss was 0.63 eV, or 56% of the measured shifts' mean size (59% in HSE06 and 52% in PBEsol). Of the 34 that were measured at 0.3 eV or more, it gave 33 the right sign and 1 almost no shift, but it gave the smaller shift of Si–H in silicon the wrong sign. All are lines of O, C, Si, Ge or As, so no metal's line was checked, and none was measured at a lone defect in a bulk crystal. They are of the same bond at a surface, at an interface or in a film, where its strain, screening and charge differ. Our shift was too large in 13 of the 14 where our defect was charged (mostly O–H), and too small in 15 of the 22 where it was neutral. On 6 shifts between two forms of a guest, mostly in heavily doped or implanted samples, r²SCAN's mean miss was 2.55 eV (89%), with every sign right. Most of that miss is from two shifts in SiO₂ between forms of opposite charge, which it made about 2.5 times too large.", "known_error": "In our tests in r²SCAN, a cell about twice as large moved 35 shifts at 16 charged defects by a mean 0.02 eV (1.5% of their mean size) and at most 0.08, and 12 shifts at 6 neutral ones by a mean 0.04 eV (6%) and at most 0.15, at a deep defect in silicon. A cutoff of 600 eV with harder PAW files for the light elements moved 20 shifts by a mean 0.01 eV (0.7%). Like atoms' core levels in the perfect cells differ by up to 0.04 eV, and mostly by under 0.01, so a shift of under 0.1 eV means little. Searching 61 defects again, with three times the random moves, found a lower state at 7 of their 183 stable charges (4%).", "notes": ["H has no core level.", "In our tests on a few gas molecules, the frozen core of this PAW file for Al put two Al 2p shifts a mean 0.15 eV (12%) off all-electron ΔSCF's in PySCF."], "lines": [{"line": "O 1s", "atom": "O3", "which": "an O that is bonded to H, and is on or near a site of its own, 1.1 Å from the nearest part of the defect", "neighbours_in_r²SCAN": "1 H at 1.05 Å, 4 Al at 1.91 to 2.29 Å and 1 O at 2.39 Å", "Bader_charge_in_r²SCAN_e": -1.59, "against": "the line of O in the perfect crystal", "shift_eV": {"r²SCAN": 1.91, "HSE06": 1.91, "PBEsol": 1.78}, "agreement_between_methods": "The three methods agree on the sign. They span 0.13 eV, or 7% of their mean size.", "parts_in_r²SCAN_eV": {"initial_state": 1.91, "screening": 0.0}, "alignment_and_images_included_in_r²SCAN_eV": 0.41, "reference_sites_in_r²SCAN": [{"neighbours": "4 Al at 1.86 to 1.97 Å", "Bader_charge_e": -1.67}]}, {"line": "Al 2p", "atom": "Al8", "which": "the Al whose bonds the defect changes most, or one of several such, which is on or near a site of its own, 2.1 Å from the nearest part of the defect", "neighbours_in_r²SCAN": "6 O at 1.76 to 2.29 Å", "Bader_charge_in_r²SCAN_e": 2.5, "against": "the line of Al in the perfect crystal", "shift_eV": {"r²SCAN": 0.71, "HSE06": 0.73, "PBEsol": 0.67}, "agreement_between_methods": "The three methods agree on the sign. They span 0.06 eV, or 9% of their mean size.", "parts_in_r²SCAN_eV": {"initial_state": 0.73, "screening": -0.02}, "alignment_and_images_included_in_r²SCAN_eV": 0.41, "reference_sites_in_r²SCAN": [{"neighbours": "6 O at 1.86 to 1.97 Å", "Bader_charge_e": 2.51}]}, {"line": "O 1s", "atom": "O1", "which": "of the O at and around the defect, the one with the largest initial-state shift, which is part of the defect itself, on no site of O's own or sharing one", "neighbours_in_r²SCAN": "1 O at 1.46 Å and 2 Al at 1.86 to 1.99 Å", "Bader_charge_in_r²SCAN_e": -0.88, "against": "the line of O in the perfect crystal", "shift_eV": {"r²SCAN": 2.6, "HSE06": 2.77, "PBEsol": 2.51}, "agreement_between_methods": "The three methods agree on the sign. They span 0.26 eV, or 10% of their mean size.", "parts_in_r²SCAN_eV": {"initial_state": 3.0, "screening": -0.4}, "alignment_and_images_included_in_r²SCAN_eV": 0.41, "reference_sites_in_r²SCAN": [{"neighbours": "4 Al at 1.86 to 1.97 Å", "Bader_charge_e": -1.67}]}], "structure_in_r²SCAN": {"shape": "One H lies between the sites, with 1 O at 1.05 Å. One O lies 0.76 Å from a 4-fold site of O, with 1 H at 1.34 Å, 1 O at 1.46 Å and 2 Al at 1.86 to 1.99 Å. Those two atoms are 1.34 Å apart.", "largest_force_eV_per_Å": 0.03, "triplet_above_the_closed_shell_at_this_structure_and_k_point_eV": 4.55, "nearest_and_most_shifted_atoms": {"columns": "atom, x, y and z (Å from the defect's middle), Bader charge (e), and initial-state shift (eV; Al 2p and O 1s) from its own site in the perfect crystal, or for one of the defect's own atoms from its reference", "rows": ["O1 0.467 0.121 -0.468 -0.88 +3.00", "H2 -0.467 -0.121 0.468 +0.65 –", "O3 -1.072 -0.476 1.255 -1.59 +1.91", "O4 0.510 -1.044 -1.341 -0.85 +2.49", "Al5 -0.358 1.072 -1.840 +2.51 +0.59", "Al6 2.141 -0.412 0.474 +2.51 +0.74", "Al7 -0.266 1.027 2.224 +2.50 +0.53", "Al8 -0.333 -2.140 -0.142 +2.50 +0.73", "O9 1.389 1.074 1.349 -1.65 +0.40", "O10 -1.976 0.818 -0.950 -1.67 +0.47", "Al11 -2.758 -0.453 0.361 +2.51 +0.52", "O12 0.438 2.495 -0.938 -1.66 +0.26", "O13 1.114 -1.815 1.189 -1.67 +0.83", "O14 2.790 0.776 -0.911 -1.67 +0.50", "Al15 2.129 -0.525 -2.322 +2.51 +0.56", "O16 -1.963 -1.747 -0.893 -1.67 +0.53", "Al17 -0.264 -1.838 2.589 +2.51 +0.68", "O18 -1.013 -3.135 1.232 -1.67 +0.71"]}, "primitive_cell_Å": ["-4.7596 0.0000 0.0000", "2.3798 -4.1219 0.0000", "-2.3798 1.3740 4.3321"], "supercell_matrix": [[-2, -3, -1], [0, 2, -1], [3, 0, -1]], "nearest_image_Å": 12.7}, "run_times": ["r²SCAN relaxation in VASP, with core levels and a triplet's single point (192 atoms): 1,009 s on 16 vCPUs (Intel Xeon).", "r²SCAN relaxation of the perfect cell in VASP, with core levels and Bader charges (190 atoms): 284 s on 16 vCPUs (AMD EPYC).", "r²SCAN single point in VASP, and its Bader charges in critic2, 2 runs (190 to 192 atoms): 160 to 226 s each on 16 vCPUs (AMD EPYC, Intel Xeon).", "r²SCAN single points without a core hole and with each, in VASP, from a semilocal warm-up, 3 runs (190 to 192 atoms): 305 to 544 s each on 16 vCPUs (AMD EPYC).", "HSE06 single point without a core hole, in VASP, from a semilocal warm-up, 2 runs (190 to 192 atoms): 979 to 1,061 s each on 16 vCPUs (AMD EPYC).", "HSE06 single point with a core hole, in VASP, from a semilocal warm-up, 5 runs (190 to 192 atoms): 949 to 1,404 s each on 16 vCPUs (AMD EPYC, Intel Xeon).", "PBEsol single points without a core hole and with each, in VASP, from a semilocal warm-up, 3 runs (190 to 192 atoms): 177 to 389 s each on 16 vCPUs (AMD EPYC).", "PBEsol single point without a core hole, in VASP, from a semilocal warm-up (190 atoms): 63 s on 16 vCPUs (Intel Xeon)."]}